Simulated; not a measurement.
{"formula": "Yb4Mg3H14", "space_group": "P-62m", "property": "surface energy and band edges", "of": {"face": "(1 0 -1 1)", "terminations": ["half a plane of Mg, with H at 0.26 Å beneath it as cut", "half a plane of Mg, with 2 H at 0.44 Å beneath it as cut"]}, "method": {"name": "r²SCAN on a slab", "program": "dft"}, "notes": ["The cut leaves half of one plane on each side, and a face that ends in a whole plane can have very different values.", "The cut breaks 15.3 Yb–H (2.25 to 2.40 Å) and 12.4 Mg–H (1.81 to 2.32 Å) bonds per nm², for the two new faces together.", "The slab's two sides differ, so its energy and stress are their means, and any pair of numbers is in the order of the terminations.", "The slab is bare and stoichiometric. A learned potential (PET-OMat) chose its cut and starting positions, from which r²SCAN relaxed it, with its middle held.", "The values leave out spin–orbit coupling.", "The remaining notes are on the crystal's structure and ground state.", "r²SCAN binds trivalent Yb too weakly, by about 0.6 eV for each Yb atom beyond its usual error, and divalent YbCl₂ by 0.4, in our tests against measurement.", "r²SCAN puts ytterbium's filled 4f states too high, so the real gap may be much wider than r²SCAN's.", "With spin–orbit coupling a gap in r²SCAN is usually too narrow, so it needn't be nearer the real one than the gap without."], "caution": "Some of these results are doubtful; see the notes after them.", "structure": {"cell": {"a": 6.115, "c": 6.712}, "sites": [["Yb", "2c", "1/3", "2/3", 0], ["Yb", "2e", 0, 0, 0.2339], ["Mg", "3g", 0.4383, 0, 0.5], ["H", "2d", "1/3", "2/3", 0.5], ["H", "3f", 0.7367, 0, 0], ["H", "3g", 0.7739, 0, 0.5], ["H", "6i", 0.382, 0, 0.2163]], "relaxed_in": "r²SCAN", "starting_structure": "a calculated one from the Materials Project", "slab": {"atoms": 126, "thickness_A": 12.5, "surface_cell": {"a": 9.08, "b": 12.23, "gamma": 109.7}}}, "values": {"mean_surface_energy_J_per_m2": null, "ionisation_energy_eV": null, "electron_affinity_eV": null}, "ground_state": {"method": "r²SCAN", "program": "dft", "energy_above_hull_meV_per_atom": 14, "magnetic_order": "none"}, "notes_on_the_results": {"notes": ["More than 3.5 Å below the face, neighbouring atoms move 0.5 Å against each other as the slab relaxes, so it may no longer be a piece of this crystal. So its figures are unreliable, and none is given as a value."], "on_the_method": {"known_error": "None applies, since it gives no value."}}, "run_times": {"this_property": ["The learned potential PET-OMat, first guess at the structure, which DFT may not use (21 atoms): 7 s on 4 vCPUs (Intel Xeon).", "The learned potential PET-OMat, screening and relaxations of candidate slabs, 4 runs (at most 128 atoms): from 2.7 min (1 face) to 20 min (12 faces) on 16 vCPUs, summing to 37 min.", "r²SCAN single point, 35 runs: from 12 s (21 atoms, 810 k-points) to 12 min (210 atoms, 30 k-points, cell with vacuum) on 16 vCPUs (AMD EPYC), summing to 1.8 h.", "r²SCAN single point, 4 runs (21 atoms): from 16 s (150 k-points) to 58 s (180 k-points) on 4 vCPUs (AMD EPYC), summing to 2.5 min.", "r²SCAN relaxation in a fixed cell, 14 runs (cell with vacuum): from 52 s (63 atoms, 24 k-points, 2 steps) to 9.6 min (168 atoms, 18 k-points, 9 steps) on 16 vCPUs (AMD EPYC), summing to 55 min.", "r²SCAN single point with band energies, 3 runs (bands at 17 k-points, cell with vacuum): from 5.4 min (126 atoms, 45 k-points) to 11 min (168 atoms, 36 k-points) on 16 vCPUs (AMD EPYC), summing to 26 min.", "r²SCAN single point with band energies, 2 runs (21 atoms, bands at 1 k-point): 9 s (100 k-points) and 13 s (5×5×5 k-mesh) on 4 vCPUs (AMD EPYC).", "HSE06 single point with band energies (21 atoms, 100 k-points, bands at 5 k-points): 2.2 min on 16 vCPUs (AMD EPYC).", "HSE06 single point, with its SCF unconverged, 4 runs (105 atoms, 8 k-points, cell with vacuum): 33 to 45 min each on 32 vCPUs (AMD EPYC), summing to 2.6 h.", "Together these used 144 vCPU-hours.", "These runs were for 8 cuts of its faces together."]}}